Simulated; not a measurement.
{"formula": "C19H17BrO2", "space_group": "P-1", "property": "electric field gradients and quadrupole couplings", "method": {"name": "r²SCAN+rVV10", "program": "dft", "known_error": "In our tests on 74 crystals, 83 quadrupole couplings of various elements lay typically 10% from the measured ones, and within 25% four times in five, though small ones can be far off."}, "notes": ["The gradients are for atoms at rest. Vzz is the tensor's principal value of largest size. A coupling is the size of eQVzz/h, for the isotope's tabulated quadrupole moment Q (Stone, IAEA, INDC(NDS)-0833, 2021). A site's number counts its element's sites in the structure's order.", "Our tests had no ²H. Where water or a CH₃, NH₃ or NH₄ group turns, a measured coupling is an average, and can be far smaller.", "The remaining notes are on the crystal's structure and ground state.", "In a crystal of molecules, the gap in r²SCAN+rVV10 was typically 35 to 45% narrower than by G₀W₀ in our tests."], "caution": "Some of these results are doubtful; see the notes after them.", "values": {"sites": {"C1": {"Vzz_1e21_V_per_m2": 0.62, "asymmetry": 0.89}, "C2": {"Vzz_1e21_V_per_m2": 2.51, "asymmetry": 0.5}, "C3": {"Vzz_1e21_V_per_m2": 4.63, "asymmetry": 0.23}, "C4": {"Vzz_1e21_V_per_m2": 2.73, "asymmetry": 0.14}, "C5": {"Vzz_1e21_V_per_m2": -0.63, "asymmetry": 0.83}, "C6": {"Vzz_1e21_V_per_m2": 0.43, "asymmetry": 0.72}, "C7": {"Vzz_1e21_V_per_m2": 2.77, "asymmetry": 0.45}, "C8": {"Vzz_1e21_V_per_m2": 3.29, "asymmetry": 0.05}, "C9": {"Vzz_1e21_V_per_m2": 3.01, "asymmetry": 0.05}, "C10": {"Vzz_1e21_V_per_m2": 2.74, "asymmetry": 0.72}, "C11": {"Vzz_1e21_V_per_m2": -3.42, "asymmetry": 0.89}, "C12": {"Vzz_1e21_V_per_m2": 2.66, "asymmetry": 0.25}, "C13": {"Vzz_1e21_V_per_m2": 2.02, "asymmetry": 0.73}, "C14": {"Vzz_1e21_V_per_m2": 2.85, "asymmetry": 0.04}, "C15": {"Vzz_1e21_V_per_m2": 2.97, "asymmetry": 0.34}, "C16": {"Vzz_1e21_V_per_m2": 2.88, "asymmetry": 0.16}, "C17": {"Vzz_1e21_V_per_m2": -3.63, "asymmetry": 0.43}, "C18": {"Vzz_1e21_V_per_m2": 3.32, "asymmetry": 0.03}, "C19": {"Vzz_1e21_V_per_m2": 2.48, "asymmetry": 0.25}, "H1": {"Vzz_1e21_V_per_m2": 2.87, "asymmetry": 0.06, "isotope": "2H", "quadrupole_coupling_size_MHz": 0.198, "highest_NQR_line_MHz": 0.152}, "H2": {"Vzz_1e21_V_per_m2": 2.61, "asymmetry": 0.02, "isotope": "2H", "quadrupole_coupling_size_MHz": 0.18, "highest_NQR_line_MHz": 0.136}, "H3": {"Vzz_1e21_V_per_m2": 2.63, "asymmetry": 0.01, "isotope": "2H", "quadrupole_coupling_size_MHz": 0.182, "highest_NQR_line_MHz": 0.137}, "H4": {"Vzz_1e21_V_per_m2": 2.84, "asymmetry": 0.03, "isotope": "2H", "quadrupole_coupling_size_MHz": 0.196, "highest_NQR_line_MHz": 0.148}, "H5": {"Vzz_1e21_V_per_m2": 2.9, "asymmetry": 0.05, "isotope": "2H", "quadrupole_coupling_size_MHz": 0.2, "highest_NQR_line_MHz": 0.152}, "H6": {"Vzz_1e21_V_per_m2": 2.59, "asymmetry": 0.08, "isotope": "2H", "quadrupole_coupling_size_MHz": 0.179, "highest_NQR_line_MHz": 0.138}, "H7": {"Vzz_1e21_V_per_m2": 2.83, "asymmetry": 0.02, "isotope": "2H", "quadrupole_coupling_size_MHz": 0.195, "highest_NQR_line_MHz": 0.147}, "H8": {"Vzz_1e21_V_per_m2": 2.86, "asymmetry": 0.07, "isotope": "2H", "quadrupole_coupling_size_MHz": 0.198, "highest_NQR_line_MHz": 0.152}, "H9": {"Vzz_1e21_V_per_m2": 2.79, "asymmetry": 0.03, "isotope": "2H", "quadrupole_coupling_size_MHz": 0.193, "highest_NQR_line_MHz": 0.146}, "H10": {"Vzz_1e21_V_per_m2": 2.79, "asymmetry": 0.07, "isotope": "2H", "quadrupole_coupling_size_MHz": 0.193, "highest_NQR_line_MHz": 0.148}, "H11": {"Vzz_1e21_V_per_m2": 2.86, "asymmetry": 0.05, "isotope": "2H", "quadrupole_coupling_size_MHz": 0.198, "highest_NQR_line_MHz": 0.151}, "H12": {"Vzz_1e21_V_per_m2": 2.83, "asymmetry": 0.06, "isotope": "2H", "quadrupole_coupling_size_MHz": 0.196, "highest_NQR_line_MHz": 0.15}, "H13": {"Vzz_1e21_V_per_m2": 2.82, "asymmetry": 0.05, "isotope": "2H", "quadrupole_coupling_size_MHz": 0.195, "highest_NQR_line_MHz": 0.149}, "H14": {"Vzz_1e21_V_per_m2": 2.85, "asymmetry": 0.05, "isotope": "2H", "quadrupole_coupling_size_MHz": 0.197, "highest_NQR_line_MHz": 0.15}, "H15": {"Vzz_1e21_V_per_m2": 2.89, "asymmetry": 0.07, "isotope": "2H", "quadrupole_coupling_size_MHz": 0.2, "highest_NQR_line_MHz": 0.153}, "H16": {"Vzz_1e21_V_per_m2": 2.87, "asymmetry": 0.04, "isotope": "2H", "quadrupole_coupling_size_MHz": 0.198, "highest_NQR_line_MHz": 0.151}, "H17": {"Vzz_1e21_V_per_m2": 2.88, "asymmetry": 0.07, "isotope": "2H", "quadrupole_coupling_size_MHz": 0.199, "highest_NQR_line_MHz": 0.153}, "O1": {"Vzz_1e21_V_per_m2": 15.1, "asymmetry": 0.39, "isotope": "17O", "quadrupole_coupling_size_MHz": 9.37, "highest_NQR_line_MHz": 2.73}, "O2": {"Vzz_1e21_V_per_m2": -14.8, "asymmetry": 0.02, "isotope": "17O", "quadrupole_coupling_size_MHz": 9.13, "highest_NQR_line_MHz": 2.74}, "Br": {"Vzz_1e21_V_per_m2": 74.1, "asymmetry": 0.14, "Vzz_axis": "towards a neighbouring C", "isotope": "79Br", "quadrupole_coupling_size_MHz": 553, "highest_NQR_line_MHz": 277}}}, "structure": {"cell": {"a": 8.348, "b": 8.914, "c": 10.522, "alpha": 88.07, "beta": 82.18, "gamma": 79.03}, "sites": [["C", "2i", 0.0102, 0.0064, 0.2071], ["C", "2i", 0.0515, 0.1728, 0.6296], ["C", "2i", 0.0831, 0.8544, 0.2672], ["C", "2i", 0.0855, 0.3076, 0.5724], ["C", "2i", 0.0918, 0.9048, 0.6756], ["C", "2i", 0.1357, 0.0882, 0.1313], ["C", "2i", 0.1509, 0.0324, 0.5945], ["C", "2i", 0.2078, 0.5127, 0.9868], ["C", "2i", 0.2214, 0.3001, 0.4779], ["C", "2i", 0.2267, 0.7781, 0.7063], ["C", "2i", 0.2441, 0.6166, 0.199], ["C", "2i", 0.2516, 0.4001, 0.8941], ["C", "2i", 0.2851, 0.4997, 0.0974], ["C", "2i", 0.2841, 0.0241, 0.4992], ["C", "2i", 0.2814, 0.6538, 0.635], ["C", "2i", 0.3185, 0.1595, 0.4412], ["C", "2i", 0.3746, 0.2759, 0.9129], ["C", "2i", 0.4078, 0.3733, 0.1141], ["C", "2i", 0.4541, 0.2609, 0.0216], ["H", "2i", 0.01, 0.4173, 0.6013], ["H", "2i", 0.0079, 0.8566, 0.6237], ["H", "2i", 0.0773, 0.0188, 0.8547], ["H", "2i", 0.0765, 0.1941, 0.0884], ["H", "2i", 0.1134, 0.6111, 0.9732], ["H", "2i", 0.1945, 0.8635, 0.3083], ["H", "2i", 0.2085, 0.0172, 0.0534], ["H", "2i", 0.192, 0.4088, 0.8082], ["H", "2i", 0.2202, 0.1171, 0.1931], ["H", "2i", 0.2531, 0.4038, 0.4331], ["H", "2i", 0.2263, 0.6371, 0.5501], ["H", "2i", 0.2848, 0.7954, 0.7901], ["H", "2i", 0.3623, 0.9148, 0.4731], ["H", "2i", 0.3838, 0.5661, 0.6565], ["H", "2i", 0.4247, 0.1563, 0.3687], ["H", "2i", 0.4666, 0.3653, 0.2003], ["H", "2i", 0.4513, 0.8379, 0.9659], ["O", "2i", 0.1286, 0.7361, 0.1713], ["O", "2i", 0.3072, 0.6062, 0.2971], ["Br", "2i", 0.4335, 0.1215, 0.787]], "relaxed_in": "r²SCAN+rVV10", "starting_structure": "a measured one from the Crystallography Open Database"}, "ground_state": {"method": "r²SCAN+rVV10", "program": "dft", "energy_above_hull_meV_per_atom": 188, "magnetic_order": "none"}, "notes_on_the_results": {"notes": ["By Löwdin's projections, Br's p orbital along the axis of Vzz holds 1.20 electrons, and the two across it 1.94 each on average. These counts move charge from anions to cations, so they compare only between sites with like neighbours, and to about 0.03 electron. In our tests such counts followed large changes of a gradient, but not always those of about 10%.", "Where the asymmetry is near 1, Vzz's sign and axis say little.", "The remaining notes are on the crystal's structure and ground state.", "Its volume ends 7% smaller than in the measured structure from which it began. The calculation leaves out thermal and zero-point expansion."]}, "run_times": {"this_property": ["r²SCAN+rVV10 single point with electric field gradients (78 atoms, 60 k-points): 50 s on 16 vCPUs (Intel Xeon).", "r²SCAN+rVV10 single point (78 atoms, 60 k-points): 82 s on 16 vCPUs (Intel Xeon).", "Together these used 35 vCPU-minutes."]}}